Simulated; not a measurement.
{"formula": "Pb2ZrTiO6", "space_group": "R3m", "property": "Raman spectrum", "method": {"name": "harmonic modes at Γ, from force constants, Born charges and Raman tensors by perturbation theory in r²SCAN, with Placzek's formula for a powder's areas at 532 nm and 300 K, off resonance", "program": "The DFT code, with our own scripts for the modes, their symmetries and their areas", "known_error": "In our tests on 40 insulators, half of 110 measured Raman lines were met within 1.4%, and nine in ten within 7%; the line of largest area was the one that is measured strongest in 8 of 10 crystals (whose spectra we took from memory), and no efficiency was set against a measured one."}, "notes": ["Strongest means of largest area. Widths aren't calculated, and a narrow line may stand taller.", "Only a few kinds of bond are examined in naming a mode's motion, so it may also stretch others.", "Polar modes are given at their transverse frequencies, with only the Raman area that is scattered within about 15 cm⁻¹ of those. Their longitudinal and oblique waves scatter at other frequencies, and are left out of the lines, the total and the shares.", "The vibrations are calculated without spin–orbit coupling, which can shift them with such heavy atoms.", "The remaining notes are on the crystal's structure and ground state.", "In a wide-gap oxide of Ti, V, Nb, Ta, Mo or W, the gap in r²SCAN is typically 0 to 15% below the measured edge of absorption, by our tests."], "caution": "Some of these results are doubtful; see the notes after them.", "structure": {"cell": {"a": 5.735, "c": 14.245}, "sites": [["Pb", "3a", 0, 0, 0], ["Pb", "3a", 0, 0, 0.4975], ["Zr", "3a", 0, 0, 0.7296], ["Ti", "3a", 0, 0, 0.2297], ["O", "9b", 0.1667, 0.8333, 0.2936], ["O", "9b", 0.1768, 0.8232, 0.7987]], "relaxed_in": "r²SCAN", "starting_structure": "a calculated one from the Materials Project"}, "values": {"lines_allowed_by_symmetry": 16, "strongest_line_cm-1": 253, "strongest_line_percent_of_area": 23, "strongest_line_efficiency_1e-9_per_cm_per_sr": 550, "total_efficiency_1e-9_per_cm_per_sr": 2400, "lines": [{"frequency_cm-1": 42, "symmetry": "E", "area_percent_of_strongest": null, "kinetic_energy_and_motion": "Pb 83%"}, {"frequency_cm-1": 72, "symmetry": "E", "area_percent_of_strongest": 73, "kinetic_energy_and_motion": "O 46%, Pb 42%"}, {"frequency_cm-1": 93, "symmetry": "A1", "area_percent_of_strongest": 6, "kinetic_energy_and_motion": "Pb 97%"}, {"frequency_cm-1": 139, "symmetry": "A1", "area_percent_of_strongest": 41, "kinetic_energy_and_motion": "Pb 36%, Zr 26%, O 25%"}, {"frequency_cm-1": 140, "symmetry": "E", "area_percent_of_strongest": 6, "kinetic_energy_and_motion": "O 95%"}, {"frequency_cm-1": 211, "symmetry": "E", "area_percent_of_strongest": 24, "kinetic_energy_and_motion": "Zr 58%, O 32%"}, {"frequency_cm-1": 253, "symmetry": "A1", "area_percent_of_strongest": 100, "kinetic_energy_and_motion": "O 58%, Zr 39%"}, {"frequency_cm-1": 285, "symmetry": "E", "area_percent_of_strongest": 64, "kinetic_energy_and_motion": "O 97%"}, {"frequency_cm-1": 310, "symmetry": "E", "area_percent_of_strongest": 6, "kinetic_energy_and_motion": "Ti 59%, O 29%"}, {"frequency_cm-1": 344, "symmetry": "A1", "area_percent_of_strongest": 23, "kinetic_energy_and_motion": "Ti 69%; stretches Ti–O"}, {"frequency_cm-1": 353, "symmetry": "E", "area_percent_of_strongest": 8, "kinetic_energy_and_motion": "O 92%"}, {"frequency_cm-1": 394, "symmetry": "A1", "area_percent_of_strongest": 2, "kinetic_energy_and_motion": "O 90%"}, {"frequency_cm-1": 492, "symmetry": "E", "area_percent_of_strongest": 12, "kinetic_energy_and_motion": "O 97%; stretches Ti–O and Zr–O"}, {"frequency_cm-1": 550, "symmetry": "E", "area_percent_of_strongest": 13, "kinetic_energy_and_motion": "O 83%; stretches Zr–O and Ti–O"}, {"frequency_cm-1": 558, "symmetry": "A1", "area_percent_of_strongest": 59, "kinetic_energy_and_motion": "O 98%; stretches Zr–O and Ti–O"}, {"frequency_cm-1": 802, "symmetry": "A1", "area_percent_of_strongest": "<1", "kinetic_energy_and_motion": "O 99%; stretches Zr–O and Ti–O"}], "optical_modes_by_where_symmetry_allows_them": {"Raman and infrared": "7A1 + 9E", "neither Raman nor infrared": "2A2"}, "mean_electronic_permittivity": 6.11}, "measured": ["Measured on PbZr0.5Ti0.5O3 (perovskite, P4mm): electronic permittivity 5.64 (film, spectroscopic ellipsometry)."], "ground_state": {"method": "r²SCAN", "program": "dft", "energy_above_hull_meV_per_atom": 31, "magnetic_order": "none"}, "notes_on_the_results": {"notes": ["Its lines under 50 cm⁻¹ aren't counted among the strongest, in the shares or in the efficiencies. They lie close to the laser's own line, and their areas go nearly as the inverse square of an unsure frequency. As calculated, and in percent of the strongest line above 50 cm⁻¹, the area is 19 at 42 cm⁻¹.", "The line at 72 cm⁻¹ is 73% as strong as the strongest, so the calculation's error could make them change places.", "In the vibration at 253 cm⁻¹, with the largest move of an atom taken as 0.1 Å, the first-order changes of length include −0.03 to +0.05 Å for Ti–O (1.89 to 2.09 Å long, and changing most at 2.09), −0.06 to +0.10 Å for Zr–O (2.01 to 2.21 Å long, and changing most at 2.21) and −0.09 to +0.02 Å for Pb–O (2.44 to 2.92 Å long, and changing most at 2.44).", "For the three strongest lines above 50 cm⁻¹, the sites with at least 15% of the kinetic energy are: Zr (39%), O1 (32%) and O2 (26%) in the A1 line at 253 cm⁻¹; Pb1 (42%) and O1 (33%) in the E line at 72 cm⁻¹; O1 (49%) and O2 (48%) in the E line at 285 cm⁻¹. An element's sites are numbered in the structure's order.", "The lowest frequency is too near zero to tell whether the crystal would distort, since for such a vibration a real one under 32 cm⁻¹ can't be told from an imaginary one.", "An imaginary mode, A2 at 19i cm⁻¹, isn't Raman-active, and so isn't among the lines.", "Its harmonic spectrum, by frozen waves, has a mode of 19i cm⁻¹ at Γ, so the crystal may distort at 0 K, and all of this is for the undistorted structure.", "The remaining notes are on the crystal's structure and ground state.", "Another structure of this formula, one from the Materials Project in space group P4mm, lies 10 meV per atom below the crystal."]}, "run_times": {"this_property": ["r²SCAN DFPT Γ-point phonons, permittivity and Born charges with their ground state (10 atoms, 4×4×4 k-mesh, further k-points of its own for the field's response): 17 s on 16 vCPUs (AMD EPYC).", "r²SCAN DFPT Γ-point phonons with their ground state (10 atoms, 320 k-points): 36 s on 16 vCPUs (AMD EPYC).", "r²SCAN DFPT Raman tensors and χ⁽²⁾ with their ground state (10 atoms, 3×3×3 k-mesh, 4×4×4 k-mesh for the density and further k-points of its own for the field's response): 37 s on 16 vCPUs (AMD EPYC).", "Together these used 24 vCPU-minutes."]}}